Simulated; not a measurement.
{"formula": "LiCm2HO3", "space_group": "Immm", "property": "magnetic ordering temperature, exchange couplings and magnons", "method": {"name": "r²SCAN fit to collinear orders' energies, with a classical Monte Carlo", "program": "The DFT code and UppASD 6.0.2", "known_error": "Our tests had too few crystals with such spins to give its error."}, "notes": ["These values belong to the calculated collinear order, which may well not be the real one, and another order would have others.", "The couplings are from the energies of collinear orders, with the relaxed crystal held. 25 runs were made, in cells of up to 28 atoms. The k-meshes have 30 to 147 points.", "The Curie–Weiss temperature is much rougher than an ordering temperature, and can have the wrong sign where couplings compete.", "With the same couplings, quantum spins S would have mean-field and Curie–Weiss temperatures (S + 1)/S times as large as these classical ones.", "The remaining notes are on the crystal's structure and ground state.", "Nearly all the compounds of Cm from which the hull is built are copies of like elements' compounds, so a missing competing phase is likelier than usual.", "The gap in r²SCAN is typically 20 to 30% too narrow, by our tests.", "With spin–orbit coupling a gap in r²SCAN is usually too narrow, so it needn't be nearer the real one than the gap without.", "r²SCAN can choose the wrong magnetic order, or give one to a crystal that really has none."], "caution": "Some of these results are doubtful; see the notes after them.", "structure": {"cell": {"a": 3.463, "b": 3.664, "c": 12.486}, "sites": [["Li", "2a", 0, 0, 0], ["Cm", "4i", 0, 0, 0.3641], ["O", "2d", 0.5, 0, 0.5], ["O", "4i", 0, 0, 0.1764], ["H", "2b", 0, 0.5, 0.5]], "relaxed_in": "r²SCAN", "starting_structure": "a calculated one, made by putting other elements into a structure from the Materials Project or the Crystallography Open Database, with its cell estimated from like compounds, by learned potentials and a fit to DFT's volumes"}, "values": {"neel_temperature_K": null}, "ground_state": {"method": "r²SCAN", "program": "dft", "energy_above_hull_meV_per_atom": 9, "magnetic_order": "antiferromagnetic"}, "notes_on_the_results": {"notes": ["Because of the f moments of Cm, none of the figures below is given as a value.", "They are fitted to E = −Σ J e·e over pairs of unit vectors, so a positive J favours parallel spins. There are 13 couplings, out to 7.3 Å, which take in those of longer bonds. Of the couplings, 3 are too small to tell from none, and taken as none. The fit misses the energies by 0.04 meV per spin, where those energies span 33 meV per spin. The spins are Cm 7.0 μB, by the orders' net moments. Spin–orbit coupling is left out, and the functional describes the f moments of Cm badly, so what follows may be far from the truth.", "The chief couplings in meV, each with the first atom's number of such neighbours and how their spins lie: Cm–Cm −7.34 (1 at 3.39 Å, opposed), −3.20 (2 at 3.46 Å, parallel), −2.25 (2 at 3.66 Å, parallel), −4.95 (4 at 3.80 Å, opposed), −2.08 (2 at 4.85 Å, opposed), −0.09 (2 at 4.99 Å, opposed), −1.11 (4 at 5.04 Å, parallel), −0.12 (4 at 6.08 Å, opposed), −0.05 (4 at 6.20 Å, opposed), −0.10 (2 at 6.93 Å, parallel).", "All of one atom's couplings add up to: Cm +16.6 meV. In such a sum each counts as positive where it favours this order. In the model, parallel spins lie 32 meV per spin above this order, with the structure held.", "Cooled in UppASD, the model ends in a spiral or canted state, 1.3 meV per spin below this order. That gain is 13.4% of the cooled state's energy. In that state the Cm–Cm pairs at 3.66 Å that are parallel in this order have a mean cosine of −0.31, and the Cm–Cm pairs at 3.80 Å that are opposed in this order have a mean cosine of −0.59.", "In a classical Monte Carlo (UppASD) the cooled state orders at 35 K, against 74 K in mean field. That state isn't the collinear order that was calculated. The Curie–Weiss temperature is −185 K for these classical spins."]}, "run_times": {"this_property": ["r²SCAN single point, 14 runs (spin-polarised): from 9 s (7 atoms, 147 k-points) to 45 s (14 atoms, 80 k-points) on 4 vCPUs, summing to 6.6 min.", "r²SCAN single point, 11 runs (28 atoms, spin-polarised): from 12 s to 37 s (both of those: 40 k-points) on 16 vCPUs, summing to 4.7 min.", "UppASD, classical Heisenberg Monte Carlo temperature scan with the model's ground state (2 spins and 27 couplings per cell, supercells of some thousands of spins): 63 s on 16 vCPUs (AMD EPYC).", "Together these used 2.0 vCPU-hours."]}}